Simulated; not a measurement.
{"formula": "Zr3Fe", "space_group": "C2/m", "property": "phonon-limited electrical resistivity", "method": {"name": "An attempt at harmonic phonons and their coupling to the electrons by linear response in r²SCAN, without spin–orbit coupling, and then at the Boltzmann equation, whose result our own script scales to the converged plasma energy", "program": "dft", "known_error": "In our tests it gave 0.35 to 1.6 times the measured resistivities of 37 compounds, and typically 0.85 times."}, "notes": ["The remaining notes are on the crystal's structure and ground state.", "r²SCAN puts the magnetic metals Cr, Fe and Co too low in energy beside many of their compounds, so one that has been made can seem unstable, most of all where that element is among its competing phases.", "r²SCAN can give a metal moments that are too large, or that the real one lacks, and can choose the wrong order."], "caution": "Some of these results are doubtful; see the notes after them.", "structure": {"cell": {"a": 11.049, "b": 3.307, "c": 8.852, "beta": 91.86}, "sites": [["Zr", "4i", 0.0717, 0, 0.2599], ["Zr", "4i", 0.3594, 0, 0.4363], ["Zr", "4i", 0.3662, 0, 0.0535], ["Fe", "4i", 0.2381, 0, 0.7634]], "relaxed_in": "r²SCAN", "starting_structure": "a measured one from the Crystallography Open Database"}, "values": {"resistivity_300K_microohm_cm": null}, "ground_state": {"method": "r²SCAN", "program": "dft", "energy_above_hull_meV_per_atom": 77, "magnetic_order": "antiferromagnetic"}, "notes_on_the_results": {"notes": ["No value is given. The ground state has moments, which a run in PBEsol didn't keep, and this calculation is of the crystal without them.", "The run's numbers follow all the same. They may be far off.", "The DFT code relaxed the crystal again in r²SCAN, where its volume is 1.3% smaller, its cell's proportions change by 4%, its atoms move by up to 0.13 Å and its space group becomes Cmcm. Linear response gave its harmonic phonons and their coupling to the electrons, on a mesh that stands for a supercell 13 Å wide. The electrons' smearing of 0.4 eV, with which the phonons were calculated, can hide a weak charge-density wave. For the sums over the Fermi surface, the phonons and their coupling were interpolated onto a much denser mesh.", "By the Boltzmann equation, phonons give a perfect crystal 112 μΩ cm at 300 K, as the inverse of its mean conductivity. It is 61.2 along a, 176 along b and 215 along c.", "Carriers, in r²SCAN: a plasma energy of 3.34 eV, 0.98 states per eV per atom at the Fermi level, and a root mean square speed of 0.30 × 10⁶ m/s. The plasma energy is a root mean square over directions. It is 4.40 along a, 2.86 along b and 2.44 along c.", "Scattering: λ = 1.11, and λ_tr = 1.08 with each collision counted by how much it turns the current. Half of λ_tr comes from phonons under 11.5 meV. The lifetime, by Drude's formula, is 3.90 fs.", "In μΩ cm, the resistivity is 1207 λ_tr over the square of the plasma energy in eV, times 0.98 for how fully 300 K excites the phonons, and times 0.98 for the rest: the current favours the states that scatter least, and the bands change within kT of the Fermi level. With only the temperature and the phonons' excitation changed, as in Ziman's formula, it rises by 0.349% per K at 300 K, and falls to 21.8 μΩ cm at 77 K, where that formula errs high. Half of the resistivity at 77 K comes from phonons under 9.4 meV.", "The mean free path, weighted by the current, is 1.32 nm. That is so short that a real crystal's resistivity would begin to saturate, below this value. A square wire 8 nm wide along a, the best of three directions at right angles, would have 67.6 μΩ cm, if its walls scatter every electron diffusely. Wires in other directions may differ: in our two tests on cubic metals, they gave up to 7% more in NiAl, and about twice as much in ReO₃.", "By Drude's formula, the resistivity is scaled from the plasma energy on the Fermi surface's mesh to the converged one. The mean free path isn't scaled, and its change with the mesh isn't given. With an eighth of the points on the mesh for the Fermi surface, the resistivity comes out 5% higher, and changes by up to 7% along single directions, and the wire's differs by 4%. That is usually mostly the coarser mesh's own error, and no error bar. The full mesh's density of states is within 3% of the converged one. There were 2 runs, in which the phonons' mesh, the k-points and the Fermi surface's mesh stood for supercells of the following widths. The run at 13, 40 and 80 Å gave this result. At 17, 34 and 103 Å, some phonons came out imaginary between the calculated wavevectors. No larger mesh was tried, by our limits on a calculation's memory and time. Since another run had very soft or imaginary phonons, the crystal may be nearly unstable, and the result is rougher than usual. At q = (0, 0, 0.5) and q = (0, 1, 0.5) in the reciprocal axes of the cell that it relaxes to, in another space group, where a distortion would double the primitive cell, the phonons are merely interpolated, so an instability there could be missed. Plainly interpolated, some phonons would be imaginary, and only their correction on a finer mesh of k-points makes them real, so λ is rougher than usual.", "The remaining notes are on the crystal's structure and ground state.", "The crystal's relaxation began in space group Cmcm with 8 atoms in the primitive cell, and didn't keep that symmetry.", "Against the structure on which the magnetic orders were first compared, the lowest one's relaxation strains the crystal by up to 1.6% and shifts atoms by up to 0.12 Å."]}, "run_times": {"this_property": ["r²SCAN single point (8 atoms, 81 k-points): 7 s on 4 vCPUs (AMD EPYC).", "r²SCAN relaxation, 2 runs (8 atoms): 14 s (600 k-points, 4 steps) and 15 s (288 k-points, 7 steps) on 16 vCPUs (AMD EPYC).", "r²SCAN DFPT electron–phonon coupling with its ground state, Boltzmann resistivity and Eliashberg equations (8 atoms, 324 k-points, 12-point q-mesh, 2,592-point fine k- and q-mesh): 41 min on 60 vCPUs (Intel Xeon).", "r²SCAN DFPT electron–phonon coupling with its ground state, Boltzmann resistivity and Eliashberg equations, completed despite an imaginary phonon (8 atoms, 192 k-points, 24-point q-mesh, 5,184-point fine k- and q-mesh): 25 min on 60 vCPUs (Intel Xeon).", "Together these used 66 vCPU-hours."]}}